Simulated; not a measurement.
{"material": "amorphous Ga₂O₃ on InAlAs₂", "family": "amorphous insulators on silicon, germanium and other cubic channels", "design": {"channel": "InAlAs2", "host": "Ga", "guest": null, "share": 0.2, "nitrogen": 0}, "what": "one periodic stack of amorphous Ga₂O₃ and InAlAs₂(001), with two interfaces", "formula": "Al24Ga68In24As40O114", "method": "A stack is periodic, with two abrupt interfaces on InAlAs₂(001), and has no native oxide, interlayer, hydrogen or fixed charge. Both of the channel's faces end in Al and In. The insulator has just enough extra anions to take the electrons of the faces' cut bonds. The channel is an unstrained, ordered cell of eight atoms, and not a random alloy. The insulator was melted and quenched between the faces by the learned potential PET-MAD, with every mass set to 25 u, under restraints that keep the channel whole, its back bonds free of anions, the anions apart and the film unpolarised. Then r²SCAN relaxed it for up to about eight steps at one k-point, with the channel's inner planes held, and lined up the two sides by the potentials at their atoms. The insulator's edges are medians over 6 cells of the glass alone, which PET-MAD quenched and r²SCAN relaxed. They are from PBE0 with 1/ε∞ of exact exchange, in one snapshot of PET-MAD's zero-point and 300 K vibrations. The channel's edges are HSE06's at r²SCAN's lattice, with the valence edge raised as spin–orbit coupling raises r²SCAN's. The code is our DFT code, but for the channel's lattice and spin–orbit shift and the glass's ε∞, which are VASP's.", "check_against_measurements": {"summary": "This method failed its check, against internal photoemission from one group on 12 channels and photoemission from seven groups on silicon. Between channels, a change in the insulator's conduction edge over the channel's valence edge was 0.68 eV off (root mean square), where 0.5 was allowed and predicting no change gives 0.70. A change of insulator was 0.69 eV off for electrons, against 0.64, and 0.87 for holes, against 0.92. Without silica, both were about twice as far off as predicting no change. Against internal photoemission, the conduction edges of insulators other than silica lay 0.5 eV too low on silicon, on average, and 0.5 eV too high on germanium. Barriers for holes were 0.7 eV too high on average, and Al₂O₃'s and HfO₂'s on silicon 0.9 to 2.3 eV too high. Nine of the alloy channels weren't compared, SiGe among them. The channel's gap, which the barrier for electrons subtracts, is unchecked, as are the density, the permittivity and the bonds.", "properties": {}}, "caveats": ["The potential feels no long-range field, and it sets where the ions near the interface end up, and so the interface's dipole. Melting eight pairs again in r²SCAN moved their mean barriers by up to 0.7 eV, and the standard errors leave that out.", "A stack has a gap if r²SCAN gives it over 0.3 eV at its one k-point. The others are averaged in, and the mean is unsound if they are the majority.", "By our own rule, a cell is partly crystallised if its cations' strongest Bragg peak is over half a perfect crystal's. Glassy ones have 0.15 to 0.4 of it, and some lie between.", "The hybrid's gaps of these glasses can miss those of real films by about 2 eV either way. Silica's is 9.9 eV against a measured 8.9 (Afanas'ev and Stesmans, 2000)."], "this_stack": {"electron_barrier_ev": -0.896, "hole_barrier_ev": 4.221, "r2scan_gap_at_one_k_point_ev": 0.354}, "mean_of_all_stacks": {"electron_barrier_ev": -0.553, "hole_barrier_ev": 3.878, "percent_with_a_gap": 100.0}, "partly_crystallised": false, "strongest_bragg_peak_of_the_cations": 0.155, "mean_atom_of_the_channel_faces": {"bonds_to_insulator_anions": 2.312, "bonds_to_insulator_cations": 0.25, "bonds_along_the_face": 0.0, "share_with_under_four_bonds": 0.0}, "largest_force_left_ev_angstrom": 0.083, "quench_ps": 14.7, "structure_from_learned_potential": {"lattice_angstrom": [[11.771, 0.0, 0.0], [0.0, 11.771, 0.0], [0.0, 0.0, 33.005]], "sites_fractional": [["Al", 0.0248, 0.9772, 0.4734], ["In", 0.1967, 0.2474, 0.4448], ["Al", 0.9843, 0.4651, 0.4608], ["In", 0.2621, 0.7708, 0.4402], ["Al", 0.4837, 0.001, 0.4393], ["In", 0.7622, 0.2402, 0.4379], ["Al", 0.5116, 0.5166, 0.4458], ["In", 0.7796, 0.7622, 0.4399], ["As", 0.0926, 0.3797, 0.3968], ["As", 0.3696, 0.139, 0.4002], ["As", 0.1063, 0.8789, 0.4011], ["As", 0.3878, 0.6254, 0.4004], ["As", 0.6057, 0.3682, 0.4031], ["As", 0.9015, 0.1067, 0.4033], ["As", 0.6141, 0.872, 0.4014], ["As", 0.9029, 0.614, 0.4042], ["Al", 0.9912, 0.2416, 0.3557], ["In", 0.2465, 0.9983, 0.3573], ["Al", 0.0025, 0.7473, 0.3578], ["In", 0.2466, 0.4961, 0.3573], ["Al", 0.4951, 0.2487, 0.3567], ["In", 0.7523, 0.0019, 0.358], ["Al", 0.5025, 0.75, 0.3559], ["In", 0.7509, 0.4995, 0.3603], ["As", 0.1142, 0.125, 0.3121], ["As", 0.3858, 0.375, 0.3121], ["As", 0.1142, 0.625, 0.3121], ["As", 0.3858, 0.875, 0.3121], ["As", 0.6142, 0.125, 0.3121], ["As", 0.8858, 0.375, 0.3121], ["As", 0.6142, 0.625, 0.3121], ["As", 0.8858, 0.875, 0.3121], ["Al", 0.0, 0.0, 0.2675], ["In", 0.25, 0.25, 0.2675], ["Al", 0.0, 0.5, 0.2675], ["In", 0.25, 0.75, 0.2675], ["Al", 0.5, 0.0, 0.2675], ["In", 0.75, 0.25, 0.2675], ["Al", 0.5, 0.5, 0.2675], ["In", 0.75, 0.75, 0.2675], ["As", 0.1142, 0.375, 0.2229], ["As", 0.3858, 0.125, 0.2229], ["As", 0.1142, 0.875, 0.2229], ["As", 0.3858, 0.625, 0.2229], ["As", 0.6142, 0.375, 0.2229], ["As", 0.8858, 0.125, 0.2229], ["As", 0.6142, 0.875, 0.2229], ["As", 0.8858, 0.625, 0.2229], ["Al", 0.0, 0.25, 0.1783], ["In", 0.25, 0.0, 0.1783], ["Al", 0.0, 0.75, 0.1783], ["In", 0.25, 0.5, 0.1783], ["Al", 0.5, 0.25, 0.1783], ["In", 0.75, 0.0, 0.1783], ["Al", 0.5, 0.75, 0.1783], ["In", 0.75, 0.5, 0.1783], ["As", 0.1142, 0.125, 0.1337], ["As", 0.3858, 0.375, 0.1337], ["As", 0.1142, 0.625, 0.1337], ["As", 0.3858, 0.875, 0.1337], ["As", 0.6142, 0.125, 0.1337], ["As", 0.8858, 0.375, 0.1337], ["As", 0.6142, 0.625, 0.1337], ["As", 0.8858, 0.875, 0.1337], ["Al", 0.0026, 0.9975, 0.0889], ["In", 0.2533, 0.2494, 0.0851], ["Al", 0.9965, 0.4988, 0.0866], ["In", 0.2519, 0.7483, 0.0908], ["Al", 0.4982, 0.007, 0.0909], ["In", 0.7504, 0.2557, 0.0849], ["Al", 0.5062, 0.4953, 0.0896], ["In", 0.7546, 0.7489, 0.0866], ["As", 0.1089, 0.3737, 0.0407], ["As", 0.4103, 0.1367, 0.0415], ["As", 0.1301, 0.8811, 0.0458], ["As", 0.3881, 0.6206, 0.0484], ["As", 0.6302, 0.403, 0.0408], ["As", 0.8919, 0.1179, 0.0423], ["As", 0.6131, 0.887, 0.0492], ["As", 0.8941, 0.6293, 0.0386], ["Al", 0.024, 0.2206, 0.9948], ["In", 0.2937, 0.9817, 0.0047], ["Al", 0.0404, 0.7447, 0.9988], ["In", 0.2433, 0.5158, 0.0025], ["Al", 0.537, 0.2676, 0.994], ["In", 0.7323, 0.0157, 0.9986], ["Al", 0.4952, 0.758, 0.008], ["In", 0.7348, 0.5651, 0.9837], ["O", 0.8245, 0.6187, 0.7599], ["O", 0.6062, 0.9081, 0.8395], ["Ga", 0.6867, 0.4041, 0.8859], ["O", 0.7096, 0.4624, 0.5343], ["O", 0.7868, 0.7193, 0.5045], ["O", 0.4245, 0.4848, 0.4894], ["Ga", 0.1608, 0.6845, 0.702], ["Ga", 0.9269, 0.8968, 0.6641], ["O", 0.3657, 0.003, 0.62], ["O", 0.3624, 0.2293, 0.5783], ["Ga", 0.3427, 0.3131, 0.7871], ["Ga", 0.1768, 0.0979, 0.9285], ["Ga", 0.4832, 0.3179, 0.7123], ["O", 0.1507, 0.1689, 0.9764], ["Ga", 0.6387, 0.2942, 0.7917], ["O", 0.1486, 0.8937, 0.4944], ["Ga", 0.3281, 0.5804, 0.5211], ["Ga", 0.6841, 0.9982, 0.5943], ["O", 0.9401, 0.293, 0.7977], ["Ga", 0.3492, 0.3294, 0.6217], ["Ga", 0.141, 0.9539, 0.7199], ["Ga", 0.6815, 0.6047, 0.5107], ["Ga", 0.5219, 0.6034, 0.7422], ["O", 0.4655, 0.7488, 0.7565], ["Ga", 0.9841, 0.5989, 0.7663], ["Ga", 0.8452, 0.2389, 0.5976], ["Ga", 0.4247, 0.0766, 0.5751], ["Ga", 0.876, 0.8529, 0.5194], ["Ga", 0.2316, 0.1689, 0.6993], ["Ga", 0.5056, 0.6041, 0.5947], ["Ga", 0.7524, 0.3892, 0.7136], ["O", 0.6457, 0.6421, 0.6279], ["Ga", 0.6582, 0.0043, 0.8035], ["O", 0.4487, 0.3271, 0.9592], ["O", 0.4532, 0.6511, 0.8429], ["O", 0.5992, 0.3573, 0.8394], ["O", 0.528, 0.795, 0.907], ["Ga", 0.9342, 0.3987, 0.8391], ["O", 0.6629, 0.1913, 0.9776], ["Ga", 0.2466, 0.8306, 0.8543], ["Ga", 0.7783, 0.7138, 0.7186], ["O", 0.9277, 0.107, 0.8499], ["O", 0.2897, 0.4664, 0.6429], ["O", 0.8367, 0.6476, 0.5879], ["Ga", 0.0898, 0.2819, 0.6281], ["O", 0.4366, 0.6986, 0.6376], ["O", 0.5302, 0.292, 0.5281], ["Ga", 0.1871, 0.6328, 0.9219], ["Ga", 0.185, 0.9743, 0.6168], ["Ga", 0.9093, 0.7619, 0.9213], ["Ga", 0.9667, 0.0249, 0.5787], ["Ga", 0.3144, 0.4722, 0.7009], ["O", 0.8532, 0.0287, 0.6825], ["O", 0.8196, 0.0851, 0.591], ["O", 0.5363, 0.4825, 0.8933], ["O", 0.6359, 0.8587, 0.6166], ["O", 0.9074, 0.1098, 0.7505], ["O", 0.0895, 0.5503, 0.5721], ["O", 0.6415, 0.2914, 0.6972], ["O", 0.1388, 0.6496, 0.9772], ["Ga", 0.508, 0.4917, 0.8363], ["O", 0.5882, 0.5527, 0.7892], ["Ga", 0.8307, 0.3681, 0.5159], ["O", 0.9935, 0.8927, 0.7179], ["Ga", 0.3193, 0.7989, 0.7671], ["Ga", 0.7692, 0.2784, 0.9507], ["Ga", 0.9406, 0.2034, 0.8981], ["O", 0.2611, 0.5921, 0.7273], ["O", 0.7248, 0.4276, 0.9421], ["Ga", 0.3075, 0.5904, 0.8305], ["O", 0.3689, 0.9217, 0.4611], ["Ga", 0.8691, 0.1524, 0.8019], ["Ga", 0.9695, 0.4563, 0.6931], ["O", 0.406, 0.8441, 0.979], ["O", 0.2204, 0.8413, 0.5844], ["O", 0.5517, 0.0033, 0.7606], ["O", 0.602, 0.6896, 0.9809], ["O", 0.01, 0.5185, 0.8159], ["O", 0.5692, 0.0812, 0.4697], ["Ga", 0.7973, 0.6203, 0.6404], ["Ga", 0.188, 0.3058, 0.8609], ["Ga", 0.0057, 0.9806, 0.869], ["Ga", 0.1527, 0.7896, 0.5347], ["O", 0.5053, 0.8852, 0.6866], ["Ga", 0.154, 0.5335, 0.6231], ["O", 0.1083, 0.4107, 0.4854], ["Ga", 0.6097, 0.1584, 0.5129], ["O", 0.2184, 0.155, 0.8769], ["Ga", 0.7049, 0.755, 0.5792], ["O", 0.1819, 0.6767, 0.6444], ["Ga", 0.8401, 0.8076, 0.8258], ["O", 0.1851, 0.3134, 0.8025], ["Ga", 0.6565, 0.7902, 0.9401], ["Ga", 0.5704, 0.8623, 0.7371], ["O", 0.8169, 0.9458, 0.7974], ["O", 0.7328, 0.8599, 0.7335], ["Ga", 0.5698, 0.765, 0.6568], ["O", 0.2294, 0.2434, 0.6486], ["O", 0.3617, 0.9331, 0.8685], ["O", 0.3116, 0.3246, 0.7259], ["O", 0.3752, 0.4686, 0.8032], ["O", 0.5947, 0.0821, 0.6393], ["O", 0.3115, 0.046, 0.5378], ["Ga", 0.7388, 0.5601, 0.8037], ["O", 0.9771, 0.7291, 0.8078], ["O", 0.0512, 0.4344, 0.6463], ["Ga", 0.1244, 0.422, 0.539], ["O", 0.7747, 0.6864, 0.9302], ["O", 0.6228, 0.6867, 0.7074], ["Ga", 0.6095, 0.2351, 0.6461], ["O", 0.6956, 0.2978, 0.6053], ["O", 0.718, 0.7063, 0.8318], ["O", 0.2623, 0.7651, 0.905], ["O", 0.0361, 0.4522, 0.7427], ["O", 0.8813, 0.3186, 0.698], ["O", 0.7357, 0.4001, 0.7677], ["O", 0.927, 0.5202, 0.5091], ["O", 0.0243, 0.0691, 0.9151], ["Ga", 0.2602, 0.005, 0.4875], ["O", 0.0147, 0.6443, 0.7125], ["O", 0.2832, 0.4473, 0.5467], ["O", 0.134, 0.0921, 0.4707], ["O", 0.9702, 0.827, 0.9647], ["O", 0.4991, 0.2851, 0.7663], ["O", 0.0805, 0.2288, 0.7141], ["O", 0.8185, 0.519, 0.6824], ["Ga", 0.3036, 0.7323, 0.6114], ["O", 0.4637, 0.2876, 0.6561], ["O", 0.2327, 0.6875, 0.5007], ["O", 0.282, 0.9912, 0.9422], ["O", 0.7451, 0.2278, 0.504], ["O", 0.7971, 0.4752, 0.8487], ["Ga", 0.3875, 0.0582, 0.7602], ["O", 0.1432, 0.9473, 0.8442], ["O", 0.1881, 0.5771, 0.8652], ["O", 0.1362, 0.3024, 0.5748], ["O", 0.9073, 0.8575, 0.8743], ["Ga", 0.4626, 0.023, 0.6647], ["O", 0.5746, 0.0665, 0.5588], ["O", 0.2154, 0.0708, 0.7451], ["O", 0.3595, 0.1554, 0.8049], ["O", 0.024, 0.6616, 0.9023], ["O", 0.7198, 0.9273, 0.9472], ["O", 0.9041, 0.8826, 0.465], ["O", 0.4956, 0.4486, 0.5925], ["O", 0.3672, 0.6515, 0.5687], ["O", 0.4727, 0.4843, 0.7101], ["Ga", 0.3848, 0.3474, 0.5205], ["Ga", 0.4024, 0.42, 0.919], ["O", 0.2776, 0.2465, 0.5025], ["O", 0.4, 0.1119, 0.7054], ["O", 0.0006, 0.7601, 0.5407], ["O", 0.2217, 0.818, 0.7231], ["O", 0.2449, 0.7271, 0.8099], ["O", 0.91, 0.3298, 0.5613], ["Ga", 0.9351, 0.1689, 0.6956], ["O", 0.9602, 0.9953, 0.5249], ["O", 0.9246, 0.2518, 0.956], ["O", 0.7697, 0.8868, 0.5597], ["Ga", 0.3816, 0.8676, 0.9226], ["O", 0.0318, 0.3267, 0.8766], ["Ga", 0.6109, 0.3802, 0.5655], ["O", 0.9596, 0.2034, 0.6366], ["Ga", 0.0683, 0.3093, 0.7637], ["Ga", 0.2874, 0.0511, 0.8401], ["Ga", 0.9508, 0.6157, 0.5505], ["O", 0.3197, 0.3737, 0.8744], ["Ga", 0.564, 0.7657, 0.8523], ["O", 0.7875, 0.2651, 0.8936], ["Ga", 0.8561, 0.9648, 0.7397], ["O", 0.2944, 0.5226, 0.9417], ["O", 0.337, 0.9363, 0.7906], ["Ga", 0.2192, 0.1792, 0.5517], ["O", 0.595, 0.6706, 0.5521], ["O", 0.8722, 0.3664, 0.4617], ["Ga", 0.0471, 0.64, 0.8486], ["O", 0.0085, 0.9182, 0.618], ["O", 0.6233, 0.6004, 0.4609], ["O", 0.8405, 0.7561, 0.6681], ["O", 0.1207, 0.0825, 0.5823], ["O", 0.1716, 0.0201, 0.6697], ["O", 0.7098, 0.1551, 0.8019]]}, "structure_after_r2scan": {"lattice_angstrom": [[11.771, 0.0, 0.0], [0.0, 11.771, 0.0], [0.0, 0.0, 33.005]], "sites_fractional": [["Al", 0.0165, 0.9727, 0.4736], ["In", 0.1999, 0.2272, 0.4399], ["Al", 0.9497, 0.4851, 0.4655], ["In", 0.258, 0.7598, 0.4398], ["Al", 0.4742, 0.989, 0.4399], ["In", 0.7594, 0.2384, 0.4376], ["Al", 0.5161, 0.5167, 0.4481], ["In", 0.7576, 0.7598, 0.4438], ["As", 0.0884, 0.3798, 0.4026], ["As", 0.37, 0.1307, 0.3996], ["As", 0.1026, 0.8722, 0.4028], ["As", 0.3893, 0.6203, 0.4013], ["As", 0.6027, 0.3649, 0.4046], ["As", 0.9012, 0.1069, 0.4043], ["As", 0.6086, 0.8712, 0.401], ["As", 0.8894, 0.6173, 0.4069], ["Al", 0.9938, 0.2444, 0.3569], ["In", 0.2406, 0.9917, 0.3566], ["Al", 0.9985, 0.7443, 0.3579], ["In", 0.2414, 0.49, 0.3586], ["Al", 0.494, 0.2475, 0.3561], ["In", 0.7521, 0.0013, 0.3582], ["Al", 0.4993, 0.7473, 0.3556], ["In", 0.7472, 0.4964, 0.3601], ["As", 0.1142, 0.125, 0.3121], ["As", 0.3858, 0.375, 0.3121], ["As", 0.1142, 0.625, 0.3121], ["As", 0.3858, 0.875, 0.3121], ["As", 0.6142, 0.125, 0.3121], ["As", 0.8858, 0.375, 0.3121], ["As", 0.6142, 0.625, 0.3121], ["As", 0.8858, 0.875, 0.3121], ["Al", 0.0, 0.0, 0.2675], ["In", 0.25, 0.25, 0.2675], ["Al", 0.0, 0.5, 0.2675], ["In", 0.25, 0.75, 0.2675], ["Al", 0.5, 0.0, 0.2675], ["In", 0.75, 0.25, 0.2675], ["Al", 0.5, 0.5, 0.2675], ["In", 0.75, 0.75, 0.2675], ["As", 0.1142, 0.375, 0.2229], ["As", 0.3858, 0.125, 0.2229], ["As", 0.1142, 0.875, 0.2229], ["As", 0.3858, 0.625, 0.2229], ["As", 0.6142, 0.375, 0.2229], ["As", 0.8858, 0.125, 0.2229], ["As", 0.6142, 0.875, 0.2229], ["As", 0.8858, 0.625, 0.2229], ["Al", 0.0, 0.25, 0.1783], ["In", 0.25, 0.0, 0.1783], ["Al", 0.0, 0.75, 0.1783], ["In", 0.25, 0.5, 0.1783], ["Al", 0.5, 0.25, 0.1783], ["In", 0.75, 0.0, 0.1783], ["Al", 0.5, 0.75, 0.1783], ["In", 0.75, 0.5, 0.1783], ["As", 0.1142, 0.125, 0.1337], ["As", 0.3858, 0.375, 0.1337], ["As", 0.1142, 0.625, 0.1337], ["As", 0.3858, 0.875, 0.1337], ["As", 0.6142, 0.125, 0.1337], ["As", 0.8858, 0.375, 0.1337], ["As", 0.6142, 0.625, 0.1337], ["As", 0.8858, 0.875, 0.1337], ["Al", 0.0004, 0.9992, 0.0889], ["In", 0.2497, 0.2524, 0.0854], ["Al", 0.994, 0.5022, 0.0867], ["In", 0.2491, 0.7509, 0.0911], ["Al", 0.4968, 0.0077, 0.0905], ["In", 0.7476, 0.2568, 0.0863], ["Al", 0.5038, 0.4974, 0.0893], ["In", 0.7526, 0.7503, 0.0871], ["As", 0.1052, 0.3774, 0.0405], ["As", 0.405, 0.138, 0.0414], ["As", 0.1261, 0.8817, 0.0453], ["As", 0.3832, 0.6219, 0.0479], ["As", 0.6276, 0.4014, 0.0407], ["As", 0.8827, 0.1172, 0.0431], ["As", 0.6082, 0.8839, 0.0484], ["As", 0.8906, 0.6322, 0.0379], ["Al", 0.0125, 0.2245, 0.9977], ["In", 0.2902, 0.9799, 0.0049], ["Al", 0.0349, 0.7498, 0.9979], ["In", 0.2357, 0.5229, 0.0019], ["Al", 0.5294, 0.2662, 0.9951], ["In", 0.725, 0.0147, 0.9984], ["Al", 0.4881, 0.7574, 0.0068], ["In", 0.7275, 0.5636, 0.9851], ["O", 0.8151, 0.6125, 0.7601], ["O", 0.596, 0.8944, 0.8365], ["Ga", 0.6782, 0.4002, 0.887], ["O", 0.6901, 0.4357, 0.5357], ["O", 0.753, 0.7414, 0.5115], ["O", 0.4224, 0.4831, 0.4905], ["Ga", 0.1463, 0.6764, 0.6995], ["Ga", 0.9125, 0.891, 0.6647], ["O", 0.3535, 0.9968, 0.6217], ["O", 0.3482, 0.2219, 0.581], ["Ga", 0.3322, 0.3059, 0.789], ["Ga", 0.1603, 0.0967, 0.9334], ["Ga", 0.4723, 0.3103, 0.7149], ["O", 0.1382, 0.1673, 0.9805], ["Ga", 0.6287, 0.2874, 0.793], ["O", 0.1356, 0.8897, 0.4971], ["Ga", 0.3278, 0.5807, 0.5218], ["Ga", 0.6739, 0.9904, 0.5975], ["O", 0.9296, 0.2906, 0.7986], ["Ga", 0.3444, 0.324, 0.6239], ["Ga", 0.1261, 0.9443, 0.7211], ["Ga", 0.7018, 0.5839, 0.5135], ["Ga", 0.5163, 0.5926, 0.743], ["O", 0.4505, 0.7325, 0.7551], ["Ga", 0.9745, 0.5949, 0.7667], ["Ga", 0.8339, 0.2359, 0.6022], ["Ga", 0.4119, 0.0717, 0.5767], ["Ga", 0.8698, 0.8551, 0.5211], ["Ga", 0.2214, 0.1573, 0.7009], ["Ga", 0.5003, 0.5916, 0.5978], ["Ga", 0.7432, 0.3834, 0.7144], ["O", 0.625, 0.619, 0.635], ["Ga", 0.646, 0.9972, 0.8029], ["O", 0.4434, 0.329, 0.9599], ["O", 0.4444, 0.6443, 0.8428], ["O", 0.5893, 0.3483, 0.8409], ["O", 0.5201, 0.792, 0.9064], ["Ga", 0.9242, 0.3966, 0.8402], ["O", 0.6542, 0.1895, 0.9777], ["Ga", 0.2559, 0.8434, 0.8443], ["Ga", 0.7677, 0.7117, 0.7203], ["O", 0.9208, 0.1071, 0.8503], ["O", 0.2794, 0.4586, 0.6457], ["O", 0.8228, 0.6441, 0.5898], ["Ga", 0.0833, 0.2761, 0.629], ["O", 0.4226, 0.6894, 0.6406], ["O", 0.5122, 0.2776, 0.5295], ["Ga", 0.1839, 0.6408, 0.9201], ["Ga", 0.1723, 0.9699, 0.6182], ["Ga", 0.9027, 0.7639, 0.9208], ["Ga", 0.9538, 0.0217, 0.5801], ["Ga", 0.3035, 0.4664, 0.7036], ["O", 0.8431, 0.0244, 0.6837], ["O", 0.8084, 0.0838, 0.5946], ["O", 0.5314, 0.4812, 0.8934], ["O", 0.6196, 0.8422, 0.6133], ["O", 0.8985, 0.1044, 0.7514], ["O", 0.0753, 0.5443, 0.5744], ["O", 0.6314, 0.2835, 0.6999], ["O", 0.1355, 0.6577, 0.9749], ["Ga", 0.4987, 0.4833, 0.8369], ["O", 0.5814, 0.5457, 0.7905], ["Ga", 0.8105, 0.3423, 0.5191], ["O", 0.9786, 0.8843, 0.7189], ["Ga", 0.2998, 0.765, 0.7629], ["Ga", 0.7609, 0.2782, 0.9522], ["Ga", 0.931, 0.2028, 0.8996], ["O", 0.2501, 0.5918, 0.7277], ["O", 0.7189, 0.4272, 0.9422], ["Ga", 0.2989, 0.5829, 0.8336], ["O", 0.3587, 0.9106, 0.4612], ["Ga", 0.8596, 0.1486, 0.8027], ["Ga", 0.9594, 0.4535, 0.6941], ["O", 0.3993, 0.844, 0.9769], ["O", 0.2107, 0.8366, 0.5859], ["O", 0.5305, 0.9904, 0.7626], ["O", 0.5957, 0.6882, 0.9799], ["O", 0.9969, 0.5179, 0.8168], ["O", 0.5549, 0.0636, 0.4729], ["Ga", 0.7786, 0.6152, 0.6414], ["Ga", 0.178, 0.3195, 0.8645], ["Ga", 0.9997, 0.9813, 0.8693], ["Ga", 0.1433, 0.7829, 0.5359], ["O", 0.4978, 0.8761, 0.687], ["Ga", 0.1451, 0.5245, 0.624], ["O", 0.0765, 0.4683, 0.4917], ["Ga", 0.596, 0.1456, 0.5143], ["O", 0.2063, 0.171, 0.8847], ["Ga", 0.697, 0.755, 0.5711], ["O", 0.1721, 0.669, 0.6434], ["Ga", 0.8333, 0.8041, 0.826], ["O", 0.1758, 0.3109, 0.8054], ["Ga", 0.6501, 0.7891, 0.9398], ["Ga", 0.5552, 0.8502, 0.7384], ["O", 0.8073, 0.942, 0.7978], ["O", 0.7194, 0.8574, 0.7346], ["Ga", 0.5583, 0.7553, 0.6566], ["O", 0.2205, 0.2369, 0.6508], ["O", 0.3604, 0.9476, 0.8687], ["O", 0.3017, 0.3191, 0.7283], ["O", 0.3662, 0.4627, 0.8035], ["O", 0.5859, 0.0691, 0.6432], ["O", 0.3045, 0.0491, 0.5366], ["Ga", 0.7316, 0.5555, 0.8048], ["O", 0.97, 0.7277, 0.8063], ["O", 0.0439, 0.4271, 0.6483], ["Ga", 0.1219, 0.4213, 0.5393], ["O", 0.769, 0.6875, 0.9286], ["O", 0.6141, 0.6828, 0.7102], ["Ga", 0.5994, 0.2223, 0.6498], ["O", 0.6805, 0.2872, 0.6083], ["O", 0.7134, 0.7001, 0.8325], ["O", 0.2617, 0.7656, 0.8963], ["O", 0.0286, 0.4474, 0.7438], ["O", 0.8733, 0.3132, 0.7001], ["O", 0.725, 0.3925, 0.7685], ["O", 0.8686, 0.5447, 0.5106], ["O", 0.0122, 0.0679, 0.9161], ["Ga", 0.2512, 0.9931, 0.4882], ["O", 0.0022, 0.6335, 0.7111], ["O", 0.2773, 0.4487, 0.5473], ["O", 0.1298, 0.0839, 0.4704], ["O", 0.9635, 0.8315, 0.9637], ["O", 0.4874, 0.2764, 0.7687], ["O", 0.074, 0.222, 0.7171], ["O", 0.8079, 0.5106, 0.6823], ["Ga", 0.2974, 0.728, 0.6116], ["O", 0.4523, 0.2714, 0.6595], ["O", 0.2332, 0.6893, 0.5026], ["O", 0.2648, 0.986, 0.942], ["O", 0.734, 0.2077, 0.504], ["O", 0.786, 0.4689, 0.8489], ["Ga", 0.3634, 0.0359, 0.7649], ["O", 0.1419, 0.9593, 0.8458], ["O", 0.177, 0.5621, 0.8665], ["O", 0.1253, 0.3013, 0.5753], ["O", 0.9004, 0.8593, 0.8733], ["Ga", 0.4487, 0.0138, 0.6671], ["O", 0.5635, 0.0596, 0.5622], ["O", 0.2007, 0.057, 0.7479], ["O", 0.3421, 0.1439, 0.8071], ["O", 0.0217, 0.6715, 0.9004], ["O", 0.7094, 0.9281, 0.9462], ["O", 0.8954, 0.8775, 0.4665], ["O", 0.4776, 0.4341, 0.5962], ["O", 0.3672, 0.6483, 0.57], ["O", 0.462, 0.4752, 0.7117], ["Ga", 0.3733, 0.3461, 0.5191], ["Ga", 0.3978, 0.4245, 0.9208], ["O", 0.2509, 0.2592, 0.5034], ["O", 0.382, 0.0956, 0.7088], ["O", 0.9906, 0.7543, 0.5418], ["O", 0.2059, 0.8089, 0.7201], ["O", 0.2268, 0.7098, 0.8094], ["O", 0.8956, 0.3241, 0.5642], ["Ga", 0.9284, 0.1646, 0.6976], ["O", 0.952, 0.9971, 0.5259], ["O", 0.9164, 0.2521, 0.957], ["O", 0.7758, 0.8906, 0.5663], ["Ga", 0.3701, 0.867, 0.9208], ["O", 0.0208, 0.3292, 0.8781], ["Ga", 0.5907, 0.3642, 0.5683], ["O", 0.9528, 0.1991, 0.639], ["Ga", 0.0601, 0.306, 0.7658], ["Ga", 0.2735, 0.0688, 0.8507], ["Ga", 0.9405, 0.611, 0.554], ["O", 0.3174, 0.3761, 0.8753], ["Ga", 0.5581, 0.755, 0.8535], ["O", 0.7781, 0.2612, 0.8946], ["Ga", 0.844, 0.9607, 0.7404], ["O", 0.292, 0.5305, 0.9411], ["O", 0.3188, 0.9003, 0.7903], ["Ga", 0.2085, 0.1771, 0.552], ["O", 0.5968, 0.6426, 0.5549], ["O", 0.8633, 0.3629, 0.4675], ["Ga", 0.0456, 0.6406, 0.8474], ["O", 0.9985, 0.9156, 0.6197], ["O", 0.6329, 0.593, 0.4644], ["O", 0.8252, 0.7519, 0.6691], ["O", 0.1111, 0.0797, 0.5836], ["O", 0.1581, 0.0145, 0.6716], ["O", 0.6993, 0.1472, 0.8012]]}, "definitions": "The barrier for holes is the channel's valence edge less the insulator's, and that for electrons is the insulator's conduction edge less the channel's. By our own rule, the glass's valence edge passes over one filled level for every 20 anions, which in oxides usually puts it 0.2 to 0.7 eV under the highest, and with nitrogen can put it further. Its conduction edge passes over up to as many empty levels that are spread over fewer than ten atoms.", "run_times": ["r²SCAN and HSE06 on the channel's crystal in our DFT code (8 atoms): 322 s on 16 vCPUs (Intel Xeon).", "melt, quench and vibrations of the glass with PET-MAD, 6 runs (125 atoms): 2,142 to 2,286 s each on 4 vCPUs (AMD EPYC).", "r²SCAN relaxation of the glass in our DFT code, 6 runs (125 atoms): 135 to 645 s each on 16 vCPUs (AMD EPYC, Intel Xeon).", "levels of the glass in our DFT code, once with HSE06 and twice with dielectric-dependent PBE0, 6 runs (125 atoms): 434 to 827 s each on 16 vCPUs (AMD EPYC).", "melt and quench of the insulator on the channel with PET-MAD, 10 runs (270 atoms): 627 to 1,713 s each on 16 vCPUs (AMD EPYC, Intel Xeon).", "r²SCAN relaxation of the stack in our DFT code, 10 runs (270 atoms): 322 to 541 s each on 16 vCPUs (AMD EPYC, Intel Xeon)."]}